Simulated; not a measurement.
{"formula": "NaHoSiO4", "space_group": "Pnma", "property": "relaxed structure and formation energy", "method": {"name": "r²SCAN", "program": "our DFT code", "known_error": "On compounds of trivalent lanthanides with 4f in the core in our tests, it missed measured volumes by 1.5% and five formation enthalpies by 0.1 eV per atom on average. Its competing phases and elements may have used any of our builds. Put on one zero, their energies agreed within 0.13 meV per atom in nine of ten, but about one magnetic run in fifty ended in another state."}, "notes": ["A learned potential took the relaxation's first steps, and DFT finished it. No distortion of lower symmetry was looked for, except any that an order of spins or orbitals brings, so the crystal may be unstable against one.", "The hull is built from a list of measured and predicted phases of these elements, in the same method. Most of those were relaxed by a learned potential and then loosely by DFT, which in a few left the potential's cell as it was.", "A label such as O1 counts that element's sites, in the structure's order.", "The formation energy is relative to bcc Na, hcp Ho (taken without spin, though weak 5d moments would lower that metal by about 20 meV per atom in r²SCAN with 4f frozen), diamond Si and O₂ molecules.", "Ho is calculated as trivalent, with its 4f electrons held in the core, so their moment and levels are left out. Its PAW file is pslibrary's, regenerated with an added f projector that was set by agreement with VASP.", "Holding 4f in the core leaves false steps in formation energy from one lanthanide to the next. In our tests against measurement, and relative to La₂O₃, the sesquioxides in plain r²SCAN are bound too weakly by 0.4 eV for each Pr, 0.25 for Nd and 0.1 for Sm, and too strongly by up to 0.1 for Tb to Er and 0.2 for Tm. Gd's and Lu's, with 4f in the valence, are 0.15 and 0.2 too weak on that scale. The steps are smaller in alloys. The energy above the hull mostly cancels these steps. A frozen 4f shell overstates the lanthanides' contraction. In our r²SCAN tests against measured cells, insulators' volumes were typically 2% too large with Pr or Nd and 1 to 2% too small with Dy to Tm, against 0.5% too large with Y, La or Lu.", "The gap in r²SCAN is usually too narrow, but the 4f levels that are left out, above all Pr's and Tb's, can really lie inside a wide gap, and make the real one narrower still."], "values": {"formation_energy_eV_per_atom": -3.241, "energy_above_hull_meV_per_atom": 0, "band_gap_eV": 4.97, "gap_is_direct": false, "least_direct_gap_eV": 5.13, "density_g_per_cm3": 5.13, "volume_Å3_per_atom": 12.94, "magnetic_order_without_4f_moments": "none", "dimensions_of_bonding": 3, "is_polar": false, "nearest_neighbours_Å": {"Si–O": 1.61, "Ho–O": 2.2, "Na–O": 2.37}, "neighbours": {"Na": "6 O (2 at 2.37, 2 at 2.39 and 2 at 2.46 Å)", "Ho": "6 O (1 at 2.20, 3 at 2.25 and 2 at 2.32 Å)", "Si": "4 O (1 at 1.61, 1 at 1.62 and 2 at 1.66 Å) [SiO₄ tetrahedron, angles 99 to 115°]", "O1": "1 Si at 1.62 Å, 1 Ho at 2.20 Å and 2 Na at 2.37 Å", "O2": "1 Si at 1.61 Å, 1 Ho at 2.25 Å and 2 Na at 2.39 Å", "O3": "1 Si at 1.66 Å, 2 Ho at 2.25 and 2.32 Å and 1 Na at 2.46 Å"}, "shortest_distances_of_other_pairs_Å": {"Na–Si": 2.96, "Ho–Si": 3.0, "Na–Na": 3.19, "Na–Ho": 3.5, "Si–Si": 3.93}, "lowest_mixture_of_other_formulas": [{"formula": "Na3HoSi2O7", "space_group": "P6_3/m", "share_of_atoms": 0.619, "formation_energy_eV_per_atom": -2.913, "structure_is_from": "the Materials Project"}, {"formula": "Ho2SiO5", "space_group": "C2/c", "share_of_atoms": 0.381, "formation_energy_eV_per_atom": -3.698, "structure_is_by_analogy": true}], "energy_above_that_mixture_meV_per_atom": -29}, "structure": {"cell": {"a": 11.113, "b": 6.373, "c": 5.115}, "sites": [["Na", "4a", 0, 0, 0], ["Ho", "4c", 0.22, 0.25, 0.4988], ["Si", "4c", 0.4003, 0.25, 0.0618], ["O", "4c", 0.0379, 0.25, 0.3322], ["O", "4c", 0.387, 0.25, 0.7483], ["O", "8d", 0.1715, 0.5512, 0.7022]], "relaxed_in": "r²SCAN", "before_relaxation": {"source": "a guess, made by putting other elements into another crystal's structure, and relaxing or resizing it with learned potentials", "space_group": "Pnma", "cell": {"a": 11.147, "b": 6.419, "c": 5.124}, "sites": [["Na", "4a", 0, 0, 0], ["Ho", "4c", 0.2202, 0.25, 0.4982], ["Si", "4c", 0.3994, 0.25, 0.0605], ["O", "4c", 0.0374, 0.25, 0.3363], ["O", "4c", 0.3852, 0.25, 0.7475], ["O", "8d", 0.1727, 0.5519, 0.7005]]}}, "notes_on_the_results": {"notes": ["Through its 6 O, Na shares edges with 2 Na, 2 Ho and 2 Si, and corners with 4 Ho and 2 Si. Through its 6 O, Ho shares edges with 2 Na and 1 Si, and corners with 4 Na, 4 Ho (Ho–O–Ho 130°) and 4 Si. Through its 4 O, Si shares edges with 2 Na and 1 Ho, and corners with 2 Na and 4 Ho.", "Learned potentials relaxed some other structures of this formula and put them higher, and DFT didn't calculate them, so one may still be lower. The nearest is in space group I4/m, and is estimated to lie about 35 meV per atom higher.", "The relaxed crystal is itself among the listed phases, one built by analogy with a form of NaYSiO₄.", "No moments survive from a start with parallel spins.", "The band gap is indirect, from the zone-boundary point k = (0.5, 0, 0.5) to Γ. The least direct gap lies at Γ. Here k is in the reciprocal axes of the conventional cell."]}, "run_times": {"relaxation_and_ground_state": ["The learned potential PET-OMat, first guess at the structure, which DFT may not use (28 atoms): 11 s on 4 vCPUs (AMD EPYC).", "Our DFT code, r²SCAN single point (28 atoms, 24 k-points, spin-polarised): 34 s on 4 vCPUs (Intel Xeon).", "Our DFT code, r²SCAN single point (28 atoms, 108 k-points): 18 s on 16 vCPUs (Intel Xeon).", "Our DFT code, r²SCAN relaxation (28 atoms, 24 k-points, 5 steps): 11 s on 16 vCPUs (Intel Xeon).", "Our DFT code, r²SCAN single point with band energies (28 atoms, 24 k-points, bands at 67 k-points): 23 s on 16 vCPUs (Intel Xeon).", "Our DFT code, r²SCAN single point with band energies (28 atoms, 24 k-points, bands at 15 k-points): 38 s on 4 vCPUs (Intel Xeon).", "Together these used 19 vCPU-minutes."]}}